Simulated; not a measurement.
{"formula": "SrAg3In6", "space_group": "P2_1/m", "property": "Bader charges", "method": {"name": "r²SCAN, with Bader's analysis of the density", "program": "our DFT code", "known_error": "In our tests on over 100 crystals, our DFT code's and VASP's mean charges of an element differed by 0.01 e in the median, and by about 0.3 e at most, in perchlorates, where our DFT code's match a calculation with all the electrons."}, "notes": ["Sites are numbered by element in the order of the structure's list, and are given only where an element's atoms differ by 0.05 e or more.", "A Bader charge is not an oxidation state: in a salt it's usually smaller, and in an alloy it also counts how the atoms share the space.", "Our own script averages the atoms' charges, and gives any maximum of the density on a bond between two like atoms of a non-metal or metalloid to those atoms.", "Electrons between the atoms, as in an electride, count as an atom's unless the density has a maximum there."], "structure": {"cell": {"a": 9.662, "b": 4.997, "c": 10.107, "beta": 100.33}, "sites": [["Sr", "2e", 0.0757, 0.25, 0.2662], ["Ag", "2e", 0.1638, 0.25, 0.9193], ["Ag", "2e", 0.4027, 0.25, 0.1706], ["Ag", "2e", 0.8304, 0.25, 0.4941], ["In", "2e", 0.1263, 0.25, 0.6277], ["In", "2e", 0.3864, 0.25, 0.4882], ["In", "2e", 0.4585, 0.25, 0.8961], ["In", "2e", 0.6555, 0.25, 0.6951], ["In", "2e", 0.715, 0.25, 0.2076], ["In", "2e", 0.8645, 0.25, 0.9534]], "relaxed_in": "r²SCAN", "starting_structure": "a calculated one from the Alexandria database"}, "values": {"mean_charges_e": {"Sr": 1.34, "Ag": -0.49, "In": 0.02}, "charges_of_unlike_sites_e": {"Ag1": -0.54, "Ag2": -0.38, "Ag3": -0.54, "In1": -0.04, "In2": 0.04, "In3": 0.2, "In4": -0.12, "In5": 0.09, "In6": -0.06}, "mean_basin_volumes_Å3": {"Sr": 19.5, "Ag": 23.5, "In": 25.0}}, "ground_state": {"method": "r²SCAN", "program": "our DFT code", "energy_above_hull_meV_per_atom": 46, "magnetic_order": "none"}, "run_times": {"this_property": ["Our DFT code, r²SCAN single point with Bader charges (20 atoms, 180 k-points): 59 s on 16 vCPUs (Intel Xeon)."]}}